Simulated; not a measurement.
{"formula": "V3Co7", "space_group": "C2/m", "property": "Bader charges", "method": {"name": "r²SCAN, with Bader's analysis of the density", "program": "our DFT code", "known_error": "In our tests on over 100 crystals, our DFT code's and VASP's mean charges of an element differed by 0.01 e in the median, and by about 0.3 e at most, in perchlorates, where our DFT code's match a calculation with all the electrons."}, "notes": ["Sites are numbered by element in the order of the structure's list, and are given only where an element's atoms differ by 0.05 e or more.", "A Bader charge is not an oxidation state: in a salt it's usually smaller, and in an alloy it also counts how the atoms share the space.", "Our own script averages the atoms' charges, and gives any maximum of the density on a bond between two like atoms of a non-metal or metalloid to those atoms.", "Electrons between the atoms, as in an electride, count as an atom's unless the density has a maximum there.", "The remaining notes are on the crystal's structure and ground state.", "r²SCAN puts the magnetic metals Cr, Fe and Co too low in energy beside many of their compounds, so one that has been made can seem unstable, most of all where that element is among its competing phases.", "r²SCAN can give a metal moments that are too large, or that the real one lacks, and can choose the wrong order."], "caution": "The crystal's structure or ground state is in some doubt; see the notes after the results.", "structure": {"cell": {"a": 12.778, "b": 3.567, "c": 4.946, "beta": 103.56}, "sites": [["V", "2a", 0, 0, 0], ["V", "4i", 0.1925, 0, 0.6184], ["Co", "2c", 0, 0, 0.5], ["Co", "4i", 0.2025, 0, 0.1136], ["Co", "4i", 0.4005, 0, 0.6918], ["Co", "4i", 0.4005, 0, 0.1933]], "relaxed_in": "r²SCAN", "starting_structure": "a calculated one from the Alexandria database"}, "values": {"mean_charges_e": {"V": 1.06, "Co": -0.45}, "charges_of_unlike_sites_e": {"V1": 1.11, "V2": 1.03, "Co1": -0.46, "Co2": -0.54, "Co3": -0.49, "Co4": -0.33}, "mean_basin_volumes_Å3": {"V": 9.2, "Co": 11.7}}, "ground_state": {"method": "r²SCAN", "program": "our DFT code", "energy_above_hull_meV_per_atom": 83, "magnetic_order": "ferrimagnetic", "kind_of_order_is_decided_in_this_method": false}, "notes_on_the_results": {"notes": ["The remaining notes are on the crystal's structure and ground state.", "The magnetic order is undecided, since the lowest states are too close to rank with confidence."]}, "run_times": {"this_property": ["Our DFT code, r²SCAN single point with Bader charges (10 atoms, 800 k-points, spin-polarised): 96 s on 16 vCPUs (AMD EPYC)."]}}